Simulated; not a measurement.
{"formula": "TiAu4Al", "space_group": "C2/m", "property": "optical response and colour of a metal", "method": {"name": "r²SCAN", "program": "dft", "known_error": "In our tests on 21 metals, its reflectance near 633 nm missed the measured one by 4 percentage points in the median, but by 19 to 28 in copper, TiN and AuAl₂, and in an earlier test by 38 in VN."}, "notes": ["The spectrum is that of independent particles, without local fields or spin–orbit coupling. The free electrons' damping isn't calculated, but taken as 0.1 eV. The transitions between bands are smeared by 0.1 eV, and their lifetimes, which would smooth peaks and dips, are left out.", "A reflectance is a flat surface's at normal incidence, and the colour is that of its mirror reflection in daylight. They and ε are means over polarisations. The film is free-standing and has that mean ε, and the sunlight is AM1.5G. The sphere is far smaller than the wavelength, and a value for a range is a mean over photon energy. The dip is the lowest clear local minimum from 390 to 750 nm, and its place is only rough.", "r²SCAN puts the filled d bands of Au too high, so any transitions from them begin too low, in a true metal by some tenths of an eV.", "The lowest plasmon is taken as the first energy at which ε₁ rises through zero with an ε₂ under 2, or under 5 if that zero is sharp. The strongest peak of energy loss can lie far higher. Over 8 eV ε₁ often grazes zero, so the plasmon can be many eV wide, and another zero could have counted. Its energy hasn't been tested against measurement."], "structure": {"cell": {"a": 9.153, "b": 3.474, "c": 6.713, "beta": 110.87}, "sites": [["Ti", "2a", 0, 0, 0], ["Au", "4i", 0.3343, 0, 0.1683], ["Au", "4i", 0.3427, 0, 0.6664], ["Al", "2c", 0, 0, 0.5]], "relaxed_in": "r²SCAN", "starting_structure": "a calculated one from the Alexandria database"}, "values": {"unscreened_plasma_energy_of_free_electrons_eV": 2.65, "least_unscreened_plasma_energy_over_polarisations_eV": 1.77, "polarisation_of_plasmon_and_onset": "in the direction in which the crystal conducts best", "lowest_plasmon_eV": 11.77, "interband_onset_eV": null, "reflectance_percent": {"450 nm": 50, "550 nm": 52, "633 nm": 56, "650 nm": 56}, "permittivity_at_633_nm": {"ε1": 7.1, "ε2": 27}, "dip_in_reflectance": {"wavelength_nm": 450, "reflectance_percent": 50}, "interband_ε2": {"0.5 eV": 34, "0.75 eV": 29, "1 eV": 27, "1.25 eV": 28, "1.5 eV": 30, "2 eV": 26, "3 eV": 21, "5 eV": 9.1}, "colour_CIELAB": {"L*": 78, "a*": 1, "b*": 2, "C*": 2}, "sunlight_absorbed_by_an_opaque_piece_percent": 45, "daylight_through_a_10_nm_film_percent": 19, "width_of_hyperbolic_range_eV": 0.02, "absorption_of_a_small_sphere_in_water_um2_per_um3": {"400 to 700 nm": 10, "700 to 1350 nm": 3.4}, "mean_interband_ε2_from_800_to_2500_nm": 29}, "ground_state": {"method": "r²SCAN", "program": "dft", "energy_above_hull_meV_per_atom": 19, "magnetic_order": "none"}, "notes_on_the_results": {"notes": ["The free electrons' plasma energy is 2.65 eV (3.7 along b, 2.1 along c and 1.8 perpendicular to the bc plane). The plasmon is given for light polarised in the direction in which the crystal conducts best. That polarisation's ε₁ first rises through zero at 0.52 eV, but with an ε₂ of 38 that is too damped to count as a plasmon. The lowest zero that is sharp, or has little loss, is the plasmon at 11.77 eV.", "For light polarised in the direction in which the crystal conducts best, the ε₂ of the transitions between bands is already over 1 at 0.3 eV, the lowest energy that is looked at, so no onset is given. A clear window, in which it stays under 1 just above the plasmon, is looked for only where the plasmon lies under 5 eV.", "At 633 nm, by axis, ε is −2.1 + 25i along b, 8.7 + 25i at 10° from a and 15 + 29i at 31° from c. Depending on the polarisation, the reflectance runs from 53 to 59%, a contrast of 5 points by the unrounded values.", "The absorption of a small sphere of it in water has no strong, clear peak between 0.5 and 5 eV, but rises to 57 μm² per μm³ by 5 eV. The sphere's plasmon needs ε₁ near −3.5 and a small ε₂.", "From 2.81 eV to 3.60 eV, ε₁ is negative for one polarisation and positive for another, and that is the widest of several such stretches. But to count as hyperbolic it has to be larger in size than ε₂ in both, and no such range is 0.05 eV wide. Within that stretch it comes nearest at 3.17 eV, where ε is −4.9 + 21i nearly perpendicular to the ab plane and 5.7 + 24i at 9° from a.", "The remaining notes are on the crystal's structure and ground state.", "The crystal lies 19 meV per atom above another structure of this formula, one built by analogy with a form of TiTc₄Al, in space group Cmmm."]}, "run_times": {"this_property": ["r²SCAN single point with independent-particle optics (6 atoms, 750 k-points, 82 bands, k·p interpolation between the k-points): 97 s on 4 vCPUs (AMD EPYC)."]}}